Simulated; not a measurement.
{"formula": "LaMgAg4", "space_group": "F-43m", "property": "electric field gradients and quadrupole couplings", "method": {"name": "r²SCAN", "program": "dft", "known_error": "In our tests on 74 crystals, 83 quadrupole couplings of various elements lay typically 10% from the measured ones, and within 25% four times in five, though small ones can be far off."}, "notes": ["The gradients are for atoms at rest. Vzz is the tensor's principal value of largest size."], "structure": {"cell": {"a": 7.989}, "sites": [["La", "4a", 0, 0, 0], ["Mg", "4c", 0.25, 0.25, 0.25], ["Ag", "16e", 0.6239, 0.6239, 0.6239]], "relaxed_in": "r²SCAN", "starting_structure": "a calculated one from the Alexandria database"}, "values": {"sites": {"La": {"Vzz_1e21_V_per_m2": 0.0}, "Mg": {"Vzz_1e21_V_per_m2": 0.0}, "Ag": {"Vzz_1e21_V_per_m2": -7.28, "asymmetry": 0.0, "Vzz_axis": "along ⟨111⟩"}}}, "ground_state": {"method": "r²SCAN", "program": "dft", "energy_above_hull_meV_per_atom": 41, "magnetic_order": "none"}, "notes_on_the_results": {"notes": ["Among the atoms of Ag, Vzz lies along 4 different directions.", "By Löwdin's projections, Ag's d orbitals hold 9.82 electrons, and dxy + dx²−y² − (dxz + dyz)/2 − dz² is −0.01, with z along the axis of Vzz. These counts move charge from anions to cations, so they compare only between sites with like neighbours, and to about 0.03 electron. A positive imbalance makes Vzz more positive, but uneven p orbitals, which aren't counted, often outweigh it."]}, "run_times": {"this_property": ["r²SCAN single point with electric field gradients, 2 runs (6 atoms): 14 s (11×11×11 k-mesh) and 25 s (15×15×15 k-mesh) on 4 vCPUs (AMD EPYC).", "r²SCAN single point (6 atoms, 9×9×9 k-mesh): 12 s on 4 vCPUs (AMD EPYC).", "Together these used 3.4 vCPU-minutes."]}}